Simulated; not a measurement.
{"material": "amorphous Al₆₁Li₂₀Sr₁₉ oxide", "nominal_atomic_percent": {"Al": 27.66, "Li": 9.07, "O": 54.65, "Sr": 8.62}, "how_its_cells_were_made": "The learned potential PET-MAD-S 1.6 cooled 6 melts of about 99 atoms (starting temperature 3300 to 4100 K) at 92 to 110 K/ps, with its pressure corrected to DFT's, to 45% of their starting temperature, and then to 300 K in a few ps. VASP, in r²SCAN+rVV10 without spin, then relaxed each glass's atoms and volume at 0 K. Springs kept the hot anions from pairing. So fast a quench leaves more disorder than a real glass has, and the composition may really crystallise or unmix.", "cell": "Number 4 of 6. One cell's values scatter about the glass's.", "atoms_in_the_cell": {"Al": 27, "Li": 9, "O": 54, "Sr": 9}, "structure": {"method": "A learned potential's quench, last relaxed in r²SCAN+rVV10 by our DFT code.", "cubic_cell_side_angstrom": 10.733, "positions_angstrom": {"Al": [[6.9, 0.06, 5.43], [3.65, 7.73, 0.37], [1.13, 8.25, 6.89], [8.74, 6.99, 2.69], [1.27, 0.37, 5.3], [4.0, 6.59, 5.67], [4.28, 1.81, 5.31], [6.19, 8.26, 7.26], [3.04, 5.9, 2.93], [9.52, 1.12, 7.01], [5.06, 10.55, 8.1], [5.72, 9.98, 0.12], [3.56, 8.22, 8.57], [4.28, 3.57, 1.16], [4.53, 3.95, 7.16], [6.98, 5.71, 7.37], [0.23, 6.2, 4.68], [9.74, 4.99, 8.96], [6.99, 1.94, 1.52], [5.0, 5.36, 9.72], [3.33, 9.57, 5.83], [3.05, 0.72, 0.1], [1.05, 9.52, 9.79], [7.63, 10.08, 2.38], [9.34, 4.19, 1.24], [9.79, 4.13, 6.54], [7.52, 0.88, 9.26]], "Li": [[1.81, 5.64, 7.43], [5.26, 2.25, 9.4], [10.5, 7.25, 0.39], [9.72, 7.52, 8.0], [2.67, 4.37, 4.98], [7.23, 4.02, 10.31], [6.97, 2.53, 6.7], [1.55, 4.0, 0.8], [4.68, 0.73, 2.47]], "O": [[2.94, 4.47, 1.93], [3.96, 8.25, 4.96], [2.67, 7.46, 7.23], [2.93, 7.31, 1.88], [7.27, 10.04, 10.01], [3.45, 9.95, 7.55], [3.14, 0.43, 5.04], [8.09, 8.46, 1.89], [1.87, 5.96, 4.22], [3.85, 6.69, 9.67], [5.36, 4.8, 0.59], [3.11, 2.51, 0.24], [5.23, 8.4, 0.69], [5.3, 8.76, 8.69], [3.68, 3.04, 4.31], [8.44, 0.87, 2.12], [5.87, 9.8, 6.48], [7.95, 3.43, 2.09], [9.17, 1.05, 8.72], [4.37, 3.96, 8.89], [5.53, 6.78, 6.63], [8.93, 2.63, 6.3], [0.3, 4.24, 7.88], [10.29, 4.59, 4.94], [8.56, 0.02, 6.03], [0.05, 7.02, 6.27], [8.66, 5.09, 7.48], [6.18, 4.25, 6.59], [3.96, 2.27, 6.96], [3.37, 5.08, 6.48], [7.03, 2.07, 10.48], [9.2, 3.93, 10.23], [9.29, 5.94, 1.43], [6.14, 0.03, 1.65], [0.04, 3.21, 1.68], [4.55, 0.28, 9.91], [7.12, 9.76, 4.03], [1.49, 9.37, 5.58], [0.12, 9.21, 0.49], [9.97, 6.59, 9.51], [5.35, 2.5, 2.06], [0.55, 0.65, 3.77], [0.54, 1.19, 6.63], [1.54, 0.53, 9.91], [2.68, 8.79, 10.03], [4.46, 5.92, 3.99], [6.28, 1.13, 8.05], [7.53, 6.54, 3.86], [10.22, 7.41, 3.6], [7.78, 7.6, 7.46], [3.02, 0.12, 1.73], [0.4, 8.99, 8.25], [6.03, 1.54, 5.07], [6.59, 5.7, 9.11]], "Sr": [[2.12, 2.18, 2.76], [1.94, 2.36, 8.3], [1.32, 9.15, 2.64], [6.19, 4.26, 3.89], [7.76, 7.61, 10.23], [5.61, 7.92, 3.16], [8.77, 8.36, 5.35], [10.07, 1.11, 0.29], [9.49, 2.32, 3.83]]}}, "density": {"method": "The volume that VASP's r²SCAN+rVV10 gave after the learned potential's quench.", "known_error": "It was 4% from the measured density (root mean square) in 45 oxide glasses and dense films.", "g_per_cm3": 3.28}, "thermal_conductivity": {"method": "Calculated by the harmonic theory of Allen and Feldman, in r²SCAN+rVV10 without spin, by our plane-wave PAW DFT code. That relaxed the cell's atoms again at its volume, to 0.003 eV/Å, and found its force constants by perturbation theory, at 500 eV and Γ. They were interpolated to 4×4×4 wavevectors, with the long-ranged forces of the Born charges. A mode's diffusivity sums its couplings to the others by the heat flux, and we gave that sum's delta function a Gaussian's standard deviation of 1.3 meV, which is four spacings of the lower half of the modes. The modes have Bose–Einstein statistics, and the structure is frozen at every temperature. Anharmonicity, the long free paths of sound waves, any electrons' heat and a film's interfaces are left out.", "known_error": "It usually reads low, and it failed its check on films. For about 55 bulk oxide glasses at room temperature, it gave a median 0.8 of the measured value, and 0.65 to 1.1 for eight in ten. About a quarter of those were measured as diffusivities, which we multiplied by our own heat capacities. For 19 oxide and nitride films the median was 0.8 too, but that range was 0.5 to 1.6, and it predicted the changes between one laboratory's films no better than assuming none. In–Zn and In–Ga–Zn oxides read 0.45 to 0.75, and no oxide of Hf or Zr could be checked. Other temperatures are nearly unchecked, and the cold values can be much lower still, as Si₃N₄'s was at 100 K.", "at_300_k_w_per_m_k": 0.964, "along_x_y_and_z_at_300_k_w_per_m_k": [0.899, 1.04, 0.952], "by_temperature_w_per_m_k": {"100 K": 0.435, "150 K": 0.637, "200 K": 0.783, "250 K": 0.888, "300 K": 0.964, "400 K": 1.06, "500 K": 1.12, "600 K": 1.15}}, "dielectric_response": {"method": "Perturbation theory in r²SCAN+rVV10 by our DFT code, on a shifted 2×2×2 mesh, with the ions' part from the harmonic modes at Γ. One soft mode can dominate that part in a cell.", "known_error": "These weren't themselves checked against measurements. In 356 oxide cells both constants were a median 2% above those of a method in VASP, whose static constant erred by about 25% against measured oxides. That one was 1.6 to 1.8 times too high for five of nine films with much La or Zr, and only 0.4 to 0.6 of the four highest measured constants, those of Nb₂O₅, SrTa₂O₆, LaLuO₃ and a bismuth borate.", "electronic_dielectric_constant": 2.79, "static_dielectric_constant": 8.98, "mean_born_charges_e": {"Al": 2.54, "Li": 1.04, "O": -1.84, "Sr": 2.4}}, "run_times": ["r²SCAN+rVV10 relaxation, perturbation theory with a field and Allen–Feldman sums in our DFT code (99 atoms): 420 s on 16 vCPUs (AMD EPYC)."]}